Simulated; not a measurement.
{"material": "amorphous BeMgO₂ on GaN", "family": "amorphous insulators on GaN and silicon carbide", "design": {"channel": "GaN", "host": "Be", "guest": "Mg", "share": 0.5, "nitrogen": 0}, "what": "one periodic stack of amorphous BeMgO₂ and GaN(0001), with two interfaces", "formula": "Be37Ga120Mg37H18N120O83", "method": "Quenched from the melt with the learned potential PET-MAD, and partly relaxed in r²SCAN with the channel's inner planes held. The barriers use this stack's line-up, HSE06 edges for the channel, and dielectric-dependent PBE0 edges for the vibrating glass. The channel is two mirrored halves, whose backs are capped with hydrogen and face each other across a gap.", "check_against_measurements": {"summary": "Barriers for holes were compared with 18 photoemission values from three groups, mostly of simple oxides on GaN. A change of insulator within one group's values was 0.63 eV off, against 1.03 eV for predicting no change, but among the metal oxides alone it was hardly better than predicting no change. Barriers for electrons failed the same check (1.6 eV off, no better than no change), and oxynitrides, the interface's own dipole and the other properties are unchecked.", "properties": {"barrier for holes": {"bar": "missed, with an error in a change of 0.63 eV, where 0.5 was allowed and predicting no change gives 1.03", "least_change_taken_as_resolved": "0.65 eV"}}, "failed": {"barrier for electrons": "an error in a change of 1.63 eV, against a bar of 0.50 and 1.60 for predicting no change"}}, "known_limit": "Against 12 measured cases on GaN and SiC, ten of this method's conduction edges were within about 0.8 eV, as often high as low. MgO's was about 3 eV too low, and that of an oxide of Al and Ti 1.5 eV too high. So a change in the barrier for electrons between insulators was no better than predicting none.", "caveats": ["By our own rule, a cell is partly crystallised if its cations' strongest Bragg peak is over half a perfect crystal's. Glassy ones have 0.15 to 0.4 of it, and some lie between.", "The hybrid's gaps of these glasses can miss those of real films by about 2 eV either way. Silica's is 9.9 eV against a measured 8.9 (Afanas'ev and Stesmans, 2000), and MgO's barriers on GaN are 2.3 eV for holes and 0.1 for electrons, against a measured 1.2 and 2.8 (Supardan and colleagues, 2019)."], "against_photoemission": "This very pair wasn't compared. In the check's MgO on GaN, the insulator's conduction edge over the channel's valence edge is 2.91 eV below one group's measured value, and the barrier for holes is 1.12 eV above one group's measured value. This design may miss by another amount.", "quench_ps": 13.8, "partly_crystallised": false, "strongest_bragg_peak_of_the_cations": 0.242, "barriers_ev": {"electrons": 2.031, "holes": 1.735}, "r2scan_gap_at_one_k_point_ev": 2.186, "largest_force_left_ev_angstrom": 0.067, "structure_from_learned_potential": {"lattice_angstrom": [[9.567, 5.524, 0.0], [-9.567, 5.524, 0.0], [0.0, 0.0, 45.497]], "sites_fractional": [["Ga", 0.0055, 0.5031, 0.615], ["Ga", 0.1759, 0.8332, 0.6142], ["Ga", 0.0056, 0.0013, 0.6148], ["Ga", 0.1716, 0.3323, 0.6164], ["Ga", 0.337, 0.667, 0.6166], ["Ga", 0.3373, 0.1704, 0.6166], ["Ga", 0.5043, 0.5003, 0.6191], ["Ga", 0.6706, 0.8324, 0.6158], ["Ga", 0.5123, 0.0075, 0.6156], ["Ga", 0.6778, 0.3364, 0.6177], ["Ga", 0.8378, 0.6628, 0.6167], ["Ga", 0.835, 0.1667, 0.6159], ["N", 0.1726, 0.6662, 0.6011], ["N", 0.3409, 0.0043, 0.6026], ["N", 0.1712, 0.1679, 0.6015], ["N", 0.3378, 0.5002, 0.6032], ["N", 0.5034, 0.8345, 0.6028], ["N", 0.5077, 0.3353, 0.6042], ["N", 0.6714, 0.665, 0.603], ["N", 0.8375, 0.0007, 0.6022], ["N", 0.6742, 0.1716, 0.6011], ["N", 0.8391, 0.5012, 0.6015], ["N", 0.0049, 0.8324, 0.6029], ["N", 0.0046, 0.3337, 0.603], ["Ga", 0.1675, 0.6662, 0.5588], ["Ga", 0.3347, 0.0012, 0.5595], ["Ga", 0.1675, 0.1671, 0.5591], ["Ga", 0.3343, 0.5001, 0.56], ["Ga", 0.5001, 0.8334, 0.5597], ["Ga", 0.5016, 0.3341, 0.5605], ["Ga", 0.6669, 0.6658, 0.56], ["Ga", 0.8335, 0.0002, 0.5593], ["Ga", 0.6677, 0.1678, 0.559], ["Ga", 0.8335, 0.4999, 0.5592], ["Ga", 1.0, 0.8326, 0.5595], ["Ga", 0.0006, 0.3332, 0.5597], ["N", 0.0, 0.5, 0.5455], ["N", 0.1667, 0.8333, 0.5455], ["N", 0.0, 0.0, 0.5455], ["N", 0.1667, 0.3333, 0.5455], ["N", 0.3333, 0.6667, 0.5455], ["N", 0.3333, 0.1667, 0.5455], ["N", 0.5, 0.5, 0.5455], ["N", 0.6667, 0.8333, 0.5455], ["N", 0.5, 0.0, 0.5455], ["N", 0.6667, 0.3333, 0.5455], ["N", 0.8333, 0.6667, 0.5455], ["N", 0.8333, 0.1667, 0.5455], ["Ga", 0.0, 0.5, 0.5025], ["Ga", 0.1667, 0.8333, 0.5025], ["Ga", 0.0, 0.0, 0.5025], ["Ga", 0.1667, 0.3333, 0.5025], ["Ga", 0.3333, 0.6667, 0.5025], ["Ga", 0.3333, 0.1667, 0.5025], ["Ga", 0.5, 0.5, 0.5025], ["Ga", 0.6667, 0.8333, 0.5025], ["Ga", 0.5, 0.0, 0.5025], ["Ga", 0.6667, 0.3333, 0.5025], ["Ga", 0.8333, 0.6667, 0.5025], ["Ga", 0.8333, 0.1667, 0.5025], ["N", 0.1667, 0.6667, 0.4885], ["N", 0.3333, 1.0, 0.4885], ["N", 0.1667, 0.1667, 0.4885], ["N", 0.3333, 0.5, 0.4885], ["N", 0.5, 0.8333, 0.4885], ["N", 0.5, 0.3333, 0.4885], ["N", 0.6667, 0.6667, 0.4885], ["N", 0.8333, 1.0, 0.4885], ["N", 0.6667, 0.1667, 0.4885], ["N", 0.8333, 0.5, 0.4885], ["N", 0.0, 0.8333, 0.4885], ["N", 1.0, 0.3333, 0.4885], ["Ga", 0.1667, 0.6667, 0.4454], ["Ga", 0.3333, 1.0, 0.4454], ["Ga", 0.1667, 0.1667, 0.4454], ["Ga", 0.3333, 0.5, 0.4454], ["Ga", 0.5, 0.8333, 0.4454], ["Ga", 0.5, 0.3333, 0.4454], ["Ga", 0.6667, 0.6667, 0.4454], ["Ga", 0.8333, 1.0, 0.4454], ["Ga", 0.6667, 0.1667, 0.4454], ["Ga", 0.8333, 0.5, 0.4454], ["Ga", 0.0, 0.8333, 0.4454], ["Ga", 1.0, 0.3333, 0.4454], ["N", 0.0, 0.5, 0.4314], ["N", 0.1667, 0.8333, 0.4314], ["N", 0.0, 0.0, 0.4314], ["N", 0.1667, 0.3333, 0.4314], ["N", 0.3333, 0.6667, 0.4314], ["N", 0.3333, 0.1667, 0.4314], ["N", 0.5, 0.5, 0.4314], ["N", 0.6667, 0.8333, 0.4314], ["N", 0.5, 0.0, 0.4314], ["N", 0.6667, 0.3333, 0.4314], ["N", 0.8333, 0.6667, 0.4314], ["N", 0.8333, 0.1667, 0.4314], ["Ga", 0.0, 0.5, 0.3884], ["Ga", 0.1667, 0.8333, 0.3884], ["Ga", 0.0, 0.0, 0.3884], ["Ga", 0.1667, 0.3333, 0.3884], ["Ga", 0.3333, 0.6667, 0.3884], ["Ga", 0.3333, 0.1667, 0.3884], ["Ga", 0.5, 0.5, 0.3884], ["Ga", 0.6667, 0.8333, 0.3884], ["Ga", 0.5, 0.0, 0.3884], ["Ga", 0.6667, 0.3333, 0.3884], ["Ga", 0.8333, 0.6667, 0.3884], ["Ga", 0.8333, 0.1667, 0.3884], ["N", 0.1667, 0.6667, 0.3743], ["N", 0.3333, 1.0, 0.3743], ["N", 0.1667, 0.1667, 0.3743], ["N", 0.3333, 0.5, 0.3743], ["N", 0.5, 0.8333, 0.3743], ["N", 0.5, 0.3333, 0.3743], ["N", 0.6667, 0.6667, 0.3743], ["N", 0.8333, 1.0, 0.3743], ["N", 0.6667, 0.1667, 0.3743], ["N", 0.8333, 0.5, 0.3743], ["N", 0.0, 0.8333, 0.3743], ["N", 1.0, 0.3333, 0.3743], ["H", 0.3333, 1.0, 0.3519], ["H", 0.1667, 0.1667, 0.3519], ["H", 0.3333, 0.5, 0.3519], ["H", 0.5, 0.8333, 0.3519], ["H", 0.6667, 0.6667, 0.3519], ["H", 0.6667, 0.1667, 0.3519], ["H", 0.8333, 0.5, 0.3519], ["H", 0.0, 0.8333, 0.3519], ["H", 1.0, 0.3333, 0.3519], ["Ga", 0.0006, 0.4996, 0.0008], ["Ga", 0.1675, 0.828, 0.999], ["Ga", 0.9944, 0.9928, 0.9994], ["Ga", 0.1655, 0.332, 0.0002], ["Ga", 0.3414, 0.6704, 0.003], ["Ga", 0.3316, 0.1639, 0.9981], ["Ga", 0.5028, 0.4996, 0.999], ["Ga", 0.6685, 0.8336, 0.0011], ["Ga", 0.5011, 0.9944, 0.0015], ["Ga", 0.662, 0.3306, 0.0005], ["Ga", 0.835, 0.665, 0.9994], ["Ga", 0.8323, 0.1632, 0.9987], ["N", 0.1686, 0.6637, 0.0148], ["N", 0.3328, 0.9986, 0.0129], ["N", 0.1632, 0.1616, 0.0125], ["N", 0.3343, 0.4963, 0.0141], ["N", 0.5056, 0.8346, 0.0171], ["N", 0.4958, 0.3301, 0.014], ["N", 0.668, 0.6652, 0.0135], ["N", 0.8352, 0.0005, 0.0146], ["N", 0.6677, 0.1663, 0.0136], ["N", 0.8314, 0.497, 0.0138], ["N", 0.0023, 0.8315, 0.0136], ["N", 0.9977, 0.3308, 0.0136], ["Ga", 0.1668, 0.6665, 0.0574], ["Ga", 0.333, 0.0, 0.0565], ["Ga", 0.1663, 0.1657, 0.0564], ["Ga", 0.3338, 0.4992, 0.0571], ["Ga", 0.5011, 0.8339, 0.0586], ["Ga", 0.4991, 0.3328, 0.0569], ["Ga", 0.6667, 0.6663, 0.0568], ["Ga", 0.8338, 0.0005, 0.0571], ["Ga", 0.6674, 0.1668, 0.0568], ["Ga", 0.833, 0.4998, 0.0569], ["Ga", 0.0005, 0.8333, 0.0567], ["Ga", 0.9995, 0.3328, 0.0568], ["N", 0.0, 0.5, 0.0712], ["N", 0.1667, 0.8333, 0.0712], ["N", 0.0, 0.0, 0.0712], ["N", 0.1667, 0.3333, 0.0712], ["N", 0.3333, 0.6667, 0.0712], ["N", 0.3333, 0.1667, 0.0712], ["N", 0.5, 0.5, 0.0712], ["N", 0.6667, 0.8333, 0.0712], ["N", 0.5, 0.0, 0.0712], ["N", 0.6667, 0.3333, 0.0712], ["N", 0.8333, 0.6667, 0.0712], ["N", 0.8333, 0.1667, 0.0712], ["Ga", 0.0, 0.5, 0.1142], ["Ga", 0.1667, 0.8333, 0.1142], ["Ga", 0.0, 0.0, 0.1142], ["Ga", 0.1667, 0.3333, 0.1142], ["Ga", 0.3333, 0.6667, 0.1142], ["Ga", 0.3333, 0.1667, 0.1142], ["Ga", 0.5, 0.5, 0.1142], ["Ga", 0.6667, 0.8333, 0.1142], ["Ga", 0.5, 0.0, 0.1142], ["Ga", 0.6667, 0.3333, 0.1142], ["Ga", 0.8333, 0.6667, 0.1142], ["Ga", 0.8333, 0.1667, 0.1142], ["N", 0.1667, 0.6667, 0.1282], ["N", 0.3333, 1.0, 0.1282], ["N", 0.1667, 0.1667, 0.1282], ["N", 0.3333, 0.5, 0.1282], ["N", 0.5, 0.8333, 0.1282], ["N", 0.5, 0.3333, 0.1282], ["N", 0.6667, 0.6667, 0.1282], ["N", 0.8333, 1.0, 0.1282], ["N", 0.6667, 0.1667, 0.1282], ["N", 0.8333, 0.5, 0.1282], ["N", 0.0, 0.8333, 0.1282], ["N", 1.0, 0.3333, 0.1282], ["Ga", 0.1667, 0.6667, 0.1713], ["Ga", 0.3333, 1.0, 0.1713], ["Ga", 0.1667, 0.1667, 0.1713], ["Ga", 0.3333, 0.5, 0.1713], ["Ga", 0.5, 0.8333, 0.1713], ["Ga", 0.5, 0.3333, 0.1713], ["Ga", 0.6667, 0.6667, 0.1713], ["Ga", 0.8333, 1.0, 0.1713], ["Ga", 0.6667, 0.1667, 0.1713], ["Ga", 0.8333, 0.5, 0.1713], ["Ga", 0.0, 0.8333, 0.1713], ["Ga", 1.0, 0.3333, 0.1713], ["N", 0.0, 0.5, 0.1853], ["N", 0.1667, 0.8333, 0.1853], ["N", 0.0, 0.0, 0.1853], ["N", 0.1667, 0.3333, 0.1853], ["N", 0.3333, 0.6667, 0.1853], ["N", 0.3333, 0.1667, 0.1853], ["N", 0.5, 0.5, 0.1853], ["N", 0.6667, 0.8333, 0.1853], ["N", 0.5, 0.0, 0.1853], ["N", 0.6667, 0.3333, 0.1853], ["N", 0.8333, 0.6667, 0.1853], ["N", 0.8333, 0.1667, 0.1853], ["Ga", 0.0, 0.5, 0.2283], ["Ga", 0.1667, 0.8333, 0.2283], ["Ga", 0.0, 0.0, 0.2283], ["Ga", 0.1667, 0.3333, 0.2283], ["Ga", 0.3333, 0.6667, 0.2283], ["Ga", 0.3333, 0.1667, 0.2283], ["Ga", 0.5, 0.5, 0.2283], ["Ga", 0.6667, 0.8333, 0.2283], ["Ga", 0.5, 0.0, 0.2283], ["Ga", 0.6667, 0.3333, 0.2283], ["Ga", 0.8333, 0.6667, 0.2283], ["Ga", 0.8333, 0.1667, 0.2283], ["N", 0.1667, 0.6667, 0.2424], ["N", 0.3333, 1.0, 0.2424], ["N", 0.1667, 0.1667, 0.2424], ["N", 0.3333, 0.5, 0.2424], ["N", 0.5, 0.8333, 0.2424], ["N", 0.5, 0.3333, 0.2424], ["N", 0.6667, 0.6667, 0.2424], ["N", 0.8333, 1.0, 0.2424], ["N", 0.6667, 0.1667, 0.2424], ["N", 0.8333, 0.5, 0.2424], ["N", 0.0, 0.8333, 0.2424], ["N", 1.0, 0.3333, 0.2424], ["H", 0.3333, 1.0, 0.2648], ["H", 0.1667, 0.1667, 0.2648], ["H", 0.3333, 0.5, 0.2648], ["H", 0.5, 0.8333, 0.2648], ["H", 0.6667, 0.6667, 0.2648], ["H", 0.6667, 0.1667, 0.2648], ["H", 0.8333, 0.5, 0.2648], ["H", 0.0, 0.8333, 0.2648], ["H", 1.0, 0.3333, 0.2648], ["O", 0.8304, 0.944, 0.7131], ["O", 0.6228, 0.8812, 0.7548], ["Be", 0.6693, 0.8057, 0.7802], ["O", 0.217, 0.6601, 0.9203], ["O", 0.0708, 0.2232, 0.906], ["Be", 0.1271, 0.6491, 0.9472], ["Be", 0.946, 0.9863, 0.7746], ["Be", 0.3537, 0.1465, 0.9194], ["Mg", 0.2289, 0.3888, 0.8842], ["O", 0.5757, 0.6271, 0.7754], ["Mg", 0.8146, 0.4827, 0.9396], ["Be", 0.9134, 0.8155, 0.9442], ["Be", 0.1059, 0.3898, 0.7329], ["Be", 0.8595, 0.4933, 0.6703], ["Be", 0.3438, 0.8665, 0.7887], ["O", 0.8262, 0.5461, 0.7602], ["O", 0.3769, 0.546, 0.905], ["Mg", 0.8992, 0.1275, 0.8823], ["O", 0.3996, 0.8308, 0.8172], ["O", 0.3072, 0.1553, 0.6571], ["Be", 0.2873, 0.3686, 0.7342], ["O", 0.9672, 0.2893, 0.7133], ["Mg", 0.9381, 0.9035, 0.8297], ["O", 0.2013, 0.0763, 0.902], ["Mg", 0.9024, 0.8246, 0.7327], ["O", 0.6536, 0.8399, 0.8141], ["Mg", 0.3779, 0.238, 0.6992], ["Be", 0.6054, 0.3503, 0.893], ["O", 0.3327, 0.1863, 0.9568], ["Mg", 0.345, 0.8709, 0.9348], ["Be", 0.9937, 0.1741, 0.7936], ["O", 0.1644, 0.338, 0.9591], ["O", 0.5123, 0.97, 0.9619], ["O", 0.3468, 0.9922, 0.854], ["Mg", 0.9784, 0.4215, 0.7825], ["O", 0.1651, 0.313, 0.6577], ["Mg", 0.3371, 0.1743, 0.854], ["Be", 0.1158, 0.1327, 0.8833], ["Be", 0.5274, 0.8301, 0.9516], ["Mg", 0.3348, 0.5025, 0.6779], ["O", 0.9095, 0.8032, 0.9099], ["Mg", 0.1395, 0.153, 0.9403], ["O", 0.1899, 0.8232, 0.655], ["Be", 0.0247, 0.4001, 0.8346], ["Mg", 0.7189, 0.0949, 0.7688], ["O", 0.1614, 0.6701, 0.7021], ["Mg", 0.9979, 0.3286, 0.9383], ["Mg", 0.0219, 0.8255, 0.6709], ["Be", 0.8189, 0.3078, 0.8872], ["O", 0.8041, 0.3009, 0.7578], ["Mg", 0.5645, 0.5581, 0.9103], ["O", 0.8308, 0.2302, 0.8585], ["Be", 0.8637, 0.6538, 0.8954], ["O", 0.8515, 0.6708, 0.9591], ["Be", 0.6866, 0.1841, 0.6705], ["O", 0.807, 0.6886, 0.8287], ["O", 0.428, 0.3799, 0.7274], ["Mg", 0.5047, 0.8171, 0.679], ["O", 0.7544, 0.6378, 0.7157], ["O", 0.6759, 0.834, 0.6561], ["O", 0.5401, 0.2871, 0.8607], ["O", 0.5005, 0.5106, 0.6592], ["Be", 0.3609, 0.6891, 0.9009], ["O", 0.2662, 0.4843, 0.7181], ["O", 0.9931, 0.6711, 0.8792], ["O", 0.0011, 0.5055, 0.9594], ["O", 0.8353, 0.1534, 0.9572], ["O", 0.1474, 0.4607, 0.8567], ["O", 0.0345, 0.0638, 0.8042], ["O", 0.9561, 0.988, 0.87], ["Mg", 0.9999, 0.1367, 0.7306], ["Be", 0.4903, 0.9002, 0.746], ["O", 0.8492, 0.6474, 0.6579], ["Mg", 0.2601, 0.8498, 0.7228], ["Mg", 0.3365, 0.512, 0.947], ["O", 0.4962, 0.823, 0.916], ["O", 0.3101, 0.5392, 0.7958], ["Be", 0.1756, 0.669, 0.6687], ["O", 0.8939, 0.0971, 0.7682], ["Be", 0.6315, 0.8617, 0.8997], ["O", 0.5826, 0.98, 0.8583], ["O", 0.3248, 0.7315, 0.8689], ["O", 0.2077, 0.24, 0.8587], ["O", 0.6377, 0.3269, 0.9595], ["Mg", 0.5104, 0.1468, 0.7918], ["O", 0.4709, 0.3189, 0.9133], ["Be", 0.8352, 0.8775, 0.8938], ["O", 0.3936, 0.6909, 0.9646], ["Mg", 0.7555, 0.6331, 0.7874], ["O", 0.6796, 0.86, 0.9607], ["O", 0.1723, 0.7975, 0.9594], ["O", 0.968, 0.9739, 0.9573], ["O", 0.485, 0.5243, 0.8301], ["O", 0.0936, 0.866, 0.836], ["Be", 0.143, 0.0198, 0.7207], ["O", 0.5365, 0.0406, 0.6557], ["O", 0.6772, 0.2523, 0.9019], ["O", 0.6353, 0.3537, 0.7933], ["O", 0.5672, 0.7175, 0.7074], ["Be", 0.7008, 0.1178, 0.8413], ["O", 0.0319, 0.3078, 0.8093], ["O", 0.9443, 0.4066, 0.905], ["O", 0.8289, 0.1635, 0.6571], ["O", 0.6711, 0.7557, 0.8848], ["O", 0.3226, 0.6651, 0.6579], ["Mg", 0.5392, 0.383, 0.8248], ["O", 0.0172, 0.5292, 0.82], ["Mg", 0.6425, 0.7009, 0.8433], ["O", 0.4199, 0.0525, 0.9163], ["O", 0.8827, 0.4833, 0.7066], ["O", 0.6782, 0.1873, 0.7052], ["Be", 0.8038, 0.9982, 0.9462], ["Mg", 0.6044, 0.1477, 0.9394], ["O", 0.7834, 0.9798, 0.9107], ["Be", 0.8207, 0.2935, 0.7223], ["Be", 0.0424, 0.5578, 0.7193], ["Be", 0.2459, 0.9362, 0.8275], ["Be", 0.7418, 0.39, 0.7698], ["Mg", 0.3543, 0.0059, 0.67], ["Be", 0.4871, 0.336, 0.948], ["Be", 0.1575, 0.1529, 0.6681], ["Mg", 0.1004, 0.5751, 0.8854], ["Mg", 0.2715, 0.6266, 0.8309], ["Mg", 0.6746, 0.6641, 0.6776], ["O", 0.7309, 0.3451, 0.6567], ["O", 0.1624, 0.1491, 0.7025], ["Be", 0.461, 0.5706, 0.7996], ["Mg", 0.2399, 0.3434, 0.8201], ["Mg", 0.5654, 0.5726, 0.7339], ["O", 0.019, 0.5169, 0.6562], ["O", 0.4682, 0.909, 0.7109], ["O", 0.7244, 0.52, 0.9023], ["Mg", 0.2836, 0.6013, 0.7562], ["Mg", 0.9652, 0.6593, 0.8364], ["Be", 0.4049, 0.8766, 0.8528], ["Mg", 0.0907, 0.8845, 0.8822], ["O", 0.0828, 0.5095, 0.748], ["Mg", 0.0007, 0.3328, 0.6719], ["O", 0.6478, 0.0857, 0.8095], ["Mg", 0.209, 0.0924, 0.7852], ["Mg", 0.8398, 0.9993, 0.6724], ["O", 0.4962, 0.4814, 0.9577], ["O", 0.3325, 0.7959, 0.7591], ["O", 0.532, 0.0604, 0.7552], ["O", 0.0747, 0.013, 0.7514], ["Mg", 0.5187, 0.1034, 0.8789], ["Be", 0.8155, 0.5497, 0.7267], ["Be", 0.5736, 0.9202, 0.8206], ["O", 0.299, 0.9766, 0.7948], ["Be", 0.6741, 0.8545, 0.7246], ["O", 0.1554, 0.2995, 0.7534], ["O", 0.0144, 0.0048, 0.656], ["O", 0.0793, 0.8655, 0.711], ["Be", 0.5242, 0.0762, 0.7201], ["O", 0.3672, 0.0658, 0.7111], ["O", 0.3492, 0.2361, 0.8106], ["O", 0.8295, 0.8283, 0.773]]}, "structure_after_r2scan": {"lattice_angstrom": [[9.567, 5.524, 0.0], [-9.567, 5.524, 0.0], [0.0, 0.0, 45.497]], "sites_fractional": [["Ga", 0.0025, 0.5031, 0.6154], ["Ga", 0.1726, 0.8335, 0.6145], ["Ga", 0.0024, 0.0012, 0.6151], ["Ga", 0.1684, 0.3322, 0.6167], ["Ga", 0.3333, 0.6669, 0.617], ["Ga", 0.3339, 0.1707, 0.617], ["Ga", 0.5009, 0.5004, 0.6192], ["Ga", 0.6676, 0.8325, 0.6159], ["Ga", 0.5091, 0.0075, 0.6158], ["Ga", 0.6746, 0.3362, 0.6178], ["Ga", 0.8344, 0.6624, 0.6169], ["Ga", 0.8322, 0.1671, 0.6161], ["N", 0.1696, 0.6666, 0.6013], ["N", 0.3381, 0.0046, 0.6028], ["N", 0.1682, 0.1678, 0.6017], ["N", 0.3346, 0.5003, 0.6033], ["N", 0.5004, 0.8344, 0.603], ["N", 0.5046, 0.3353, 0.6044], ["N", 0.6687, 0.6653, 0.6031], ["N", 0.8349, 0.0011, 0.6023], ["N", 0.6714, 0.1714, 0.6012], ["N", 0.8365, 0.501, 0.6016], ["N", 0.002, 0.8325, 0.603], ["N", 0.0019, 0.3341, 0.6031], ["Ga", 0.1672, 0.6663, 0.559], ["Ga", 0.3345, 0.0013, 0.5597], ["Ga", 0.1672, 0.1672, 0.5592], ["Ga", 0.3338, 0.5001, 0.5602], ["Ga", 0.4997, 0.8334, 0.5598], ["Ga", 0.5012, 0.3341, 0.5607], ["Ga", 0.6667, 0.6658, 0.5601], ["Ga", 0.8333, 0.0004, 0.5595], ["Ga", 0.6674, 0.1678, 0.5592], ["Ga", 0.8333, 0.4999, 0.5593], ["Ga", 0.9996, 0.8326, 0.5597], ["Ga", 0.0003, 0.3333, 0.5599], ["N", 0.0, 0.5, 0.5455], ["N", 0.1667, 0.8333, 0.5455], ["N", 0.0, 0.0, 0.5455], ["N", 0.1667, 0.3333, 0.5455], ["N", 0.3333, 0.6667, 0.5455], ["N", 0.3333, 0.1667, 0.5455], ["N", 0.5, 0.5, 0.5455], ["N", 0.6667, 0.8333, 0.5455], ["N", 0.5, 0.0, 0.5455], ["N", 0.6667, 0.3333, 0.5455], ["N", 0.8333, 0.6667, 0.5455], ["N", 0.8333, 0.1667, 0.5455], ["Ga", 0.0, 0.5, 0.5025], ["Ga", 0.1667, 0.8333, 0.5025], ["Ga", 0.0, 0.0, 0.5025], ["Ga", 0.1667, 0.3333, 0.5025], ["Ga", 0.3333, 0.6667, 0.5025], ["Ga", 0.3333, 0.1667, 0.5025], ["Ga", 0.5, 0.5, 0.5025], ["Ga", 0.6667, 0.8333, 0.5025], ["Ga", 0.5, 0.0, 0.5025], ["Ga", 0.6667, 0.3333, 0.5025], ["Ga", 0.8333, 0.6667, 0.5025], ["Ga", 0.8333, 0.1667, 0.5025], ["N", 0.1667, 0.6667, 0.4885], ["N", 0.3333, 1.0, 0.4885], ["N", 0.1667, 0.1667, 0.4885], ["N", 0.3333, 0.5, 0.4885], ["N", 0.5, 0.8333, 0.4885], ["N", 0.5, 0.3333, 0.4885], ["N", 0.6667, 0.6667, 0.4885], ["N", 0.8333, 1.0, 0.4885], ["N", 0.6667, 0.1667, 0.4885], ["N", 0.8333, 0.5, 0.4885], ["N", 0.0, 0.8333, 0.4885], ["N", 1.0, 0.3333, 0.4885], ["Ga", 0.1667, 0.6667, 0.4454], ["Ga", 0.3333, 1.0, 0.4454], ["Ga", 0.1667, 0.1667, 0.4454], ["Ga", 0.3333, 0.5, 0.4454], ["Ga", 0.5, 0.8333, 0.4454], ["Ga", 0.5, 0.3333, 0.4454], ["Ga", 0.6667, 0.6667, 0.4454], ["Ga", 0.8333, 1.0, 0.4454], ["Ga", 0.6667, 0.1667, 0.4454], ["Ga", 0.8333, 0.5, 0.4454], ["Ga", 0.0, 0.8333, 0.4454], ["Ga", 1.0, 0.3333, 0.4454], ["N", 0.0, 0.5, 0.4314], ["N", 0.1667, 0.8333, 0.4314], ["N", 0.0, 0.0, 0.4314], ["N", 0.1667, 0.3333, 0.4314], ["N", 0.3333, 0.6667, 0.4314], ["N", 0.3333, 0.1667, 0.4314], ["N", 0.5, 0.5, 0.4314], ["N", 0.6667, 0.8333, 0.4314], ["N", 0.5, 0.0, 0.4314], ["N", 0.6667, 0.3333, 0.4314], ["N", 0.8333, 0.6667, 0.4314], ["N", 0.8333, 0.1667, 0.4314], ["Ga", 0.0, 0.5, 0.3884], ["Ga", 0.1667, 0.8333, 0.3884], ["Ga", 0.0, 0.0, 0.3884], ["Ga", 0.1667, 0.3333, 0.3884], ["Ga", 0.3333, 0.6667, 0.3884], ["Ga", 0.3333, 0.1667, 0.3884], ["Ga", 0.5, 0.5, 0.3884], ["Ga", 0.6667, 0.8333, 0.3884], ["Ga", 0.5, 0.0, 0.3884], ["Ga", 0.6667, 0.3333, 0.3884], ["Ga", 0.8333, 0.6667, 0.3884], ["Ga", 0.8333, 0.1667, 0.3884], ["N", 0.1667, 0.6667, 0.3743], ["N", 0.3333, 1.0, 0.3743], ["N", 0.1667, 0.1667, 0.3743], ["N", 0.3333, 0.5, 0.3743], ["N", 0.5, 0.8333, 0.3743], ["N", 0.5, 0.3333, 0.3743], ["N", 0.6667, 0.6667, 0.3743], ["N", 0.8333, 1.0, 0.3743], ["N", 0.6667, 0.1667, 0.3743], ["N", 0.8333, 0.5, 0.3743], ["N", 0.0, 0.8333, 0.3743], ["N", 1.0, 0.3333, 0.3743], ["H", 0.3333, 1.0, 0.3519], ["H", 0.1667, 0.1667, 0.3519], ["H", 0.3333, 0.5, 0.3519], ["H", 0.5, 0.8333, 0.3519], ["H", 0.6667, 0.6667, 0.3519], ["H", 0.6667, 0.1667, 0.3519], ["H", 0.8333, 0.5, 0.3519], ["H", 0.0, 0.8333, 0.3519], ["H", 1.0, 0.3333, 0.3519], ["Ga", 0.9975, 0.5002, 0.0011], ["Ga", 0.1643, 0.8292, 0.9994], ["Ga", 0.994, 0.9927, 0.9996], ["Ga", 0.1621, 0.3326, 0.0007], ["Ga", 0.3384, 0.6718, 0.003], ["Ga", 0.328, 0.1658, 0.9985], ["Ga", 0.4999, 0.5016, 0.999], ["Ga", 0.6662, 0.8358, 0.0003], ["Ga", 0.4979, 0.9958, 0.0013], ["Ga", 0.6587, 0.3323, 0.0004], ["Ga", 0.8332, 0.6655, 0.9989], ["Ga", 0.8296, 0.1642, 0.9991], ["N", 0.1663, 0.6646, 0.015], ["N", 0.3304, 0.0001, 0.013], ["N", 0.1609, 0.1632, 0.0131], ["N", 0.3318, 0.498, 0.0142], ["N", 0.5038, 0.8363, 0.0167], ["N", 0.4932, 0.3322, 0.0142], ["N", 0.6664, 0.6676, 0.013], ["N", 0.8333, 0.0009, 0.0142], ["N", 0.6647, 0.1674, 0.0135], ["N", 0.8285, 0.4977, 0.0139], ["N", 0.9993, 0.8305, 0.0141], ["N", 0.9948, 0.3314, 0.014], ["Ga", 0.1666, 0.6667, 0.0574], ["Ga", 0.3326, 0.0002, 0.0564], ["Ga", 0.1659, 0.1658, 0.0564], ["Ga", 0.3335, 0.4994, 0.057], ["Ga", 0.5012, 0.8341, 0.0583], ["Ga", 0.4987, 0.3331, 0.0568], ["Ga", 0.6667, 0.6668, 0.0564], ["Ga", 0.8335, 0.0003, 0.0569], ["Ga", 0.6669, 0.167, 0.0567], ["Ga", 0.8325, 0.5, 0.0568], ["Ga", 1.0, 0.8329, 0.0568], ["Ga", 0.9991, 0.3328, 0.0569], ["N", 0.0, 0.5, 0.0712], ["N", 0.1667, 0.8333, 0.0712], ["N", 0.0, 0.0, 0.0712], ["N", 0.1667, 0.3333, 0.0712], ["N", 0.3333, 0.6667, 0.0712], ["N", 0.3333, 0.1667, 0.0712], ["N", 0.5, 0.5, 0.0712], ["N", 0.6667, 0.8333, 0.0712], ["N", 0.5, 0.0, 0.0712], ["N", 0.6667, 0.3333, 0.0712], ["N", 0.8333, 0.6667, 0.0712], ["N", 0.8333, 0.1667, 0.0712], ["Ga", 0.0, 0.5, 0.1142], ["Ga", 0.1667, 0.8333, 0.1142], ["Ga", 0.0, 0.0, 0.1142], ["Ga", 0.1667, 0.3333, 0.1142], ["Ga", 0.3333, 0.6667, 0.1142], ["Ga", 0.3333, 0.1667, 0.1142], ["Ga", 0.5, 0.5, 0.1142], ["Ga", 0.6667, 0.8333, 0.1142], ["Ga", 0.5, 0.0, 0.1142], ["Ga", 0.6667, 0.3333, 0.1142], ["Ga", 0.8333, 0.6667, 0.1142], ["Ga", 0.8333, 0.1667, 0.1142], ["N", 0.1667, 0.6667, 0.1282], ["N", 0.3333, 1.0, 0.1282], ["N", 0.1667, 0.1667, 0.1282], ["N", 0.3333, 0.5, 0.1282], ["N", 0.5, 0.8333, 0.1282], ["N", 0.5, 0.3333, 0.1282], ["N", 0.6667, 0.6667, 0.1282], ["N", 0.8333, 1.0, 0.1282], ["N", 0.6667, 0.1667, 0.1282], ["N", 0.8333, 0.5, 0.1282], ["N", 0.0, 0.8333, 0.1282], ["N", 1.0, 0.3333, 0.1282], ["Ga", 0.1667, 0.6667, 0.1713], ["Ga", 0.3333, 1.0, 0.1713], ["Ga", 0.1667, 0.1667, 0.1713], ["Ga", 0.3333, 0.5, 0.1713], ["Ga", 0.5, 0.8333, 0.1713], ["Ga", 0.5, 0.3333, 0.1713], ["Ga", 0.6667, 0.6667, 0.1713], ["Ga", 0.8333, 1.0, 0.1713], ["Ga", 0.6667, 0.1667, 0.1713], ["Ga", 0.8333, 0.5, 0.1713], ["Ga", 0.0, 0.8333, 0.1713], ["Ga", 1.0, 0.3333, 0.1713], ["N", 0.0, 0.5, 0.1853], ["N", 0.1667, 0.8333, 0.1853], ["N", 0.0, 0.0, 0.1853], ["N", 0.1667, 0.3333, 0.1853], ["N", 0.3333, 0.6667, 0.1853], ["N", 0.3333, 0.1667, 0.1853], ["N", 0.5, 0.5, 0.1853], ["N", 0.6667, 0.8333, 0.1853], ["N", 0.5, 0.0, 0.1853], ["N", 0.6667, 0.3333, 0.1853], ["N", 0.8333, 0.6667, 0.1853], ["N", 0.8333, 0.1667, 0.1853], ["Ga", 0.0, 0.5, 0.2283], ["Ga", 0.1667, 0.8333, 0.2283], ["Ga", 0.0, 0.0, 0.2283], ["Ga", 0.1667, 0.3333, 0.2283], ["Ga", 0.3333, 0.6667, 0.2283], ["Ga", 0.3333, 0.1667, 0.2283], ["Ga", 0.5, 0.5, 0.2283], ["Ga", 0.6667, 0.8333, 0.2283], ["Ga", 0.5, 0.0, 0.2283], ["Ga", 0.6667, 0.3333, 0.2283], ["Ga", 0.8333, 0.6667, 0.2283], ["Ga", 0.8333, 0.1667, 0.2283], ["N", 0.1667, 0.6667, 0.2424], ["N", 0.3333, 1.0, 0.2424], ["N", 0.1667, 0.1667, 0.2424], ["N", 0.3333, 0.5, 0.2424], ["N", 0.5, 0.8333, 0.2424], ["N", 0.5, 0.3333, 0.2424], ["N", 0.6667, 0.6667, 0.2424], ["N", 0.8333, 1.0, 0.2424], ["N", 0.6667, 0.1667, 0.2424], ["N", 0.8333, 0.5, 0.2424], ["N", 0.0, 0.8333, 0.2424], ["N", 1.0, 0.3333, 0.2424], ["H", 0.3333, 1.0, 0.2648], ["H", 0.1667, 0.1667, 0.2648], ["H", 0.3333, 0.5, 0.2648], ["H", 0.5, 0.8333, 0.2648], ["H", 0.6667, 0.6667, 0.2648], ["H", 0.6667, 0.1667, 0.2648], ["H", 0.8333, 0.5, 0.2648], ["H", 0.0, 0.8333, 0.2648], ["H", 1.0, 0.3333, 0.2648], ["O", 0.8163, 0.9457, 0.7134], ["O", 0.6077, 0.8796, 0.7551], ["Be", 0.655, 0.8027, 0.7796], ["O", 0.2014, 0.6581, 0.9201], ["O", 0.061, 0.2318, 0.9066], ["Be", 0.1179, 0.6491, 0.9478], ["Be", 0.9274, 0.9856, 0.7748], ["Be", 0.3392, 0.1497, 0.9194], ["Mg", 0.2179, 0.3948, 0.8835], ["O", 0.5606, 0.6244, 0.7753], ["Mg", 0.8047, 0.4786, 0.9378], ["Be", 0.9065, 0.8185, 0.9448], ["Be", 0.0916, 0.391, 0.7332], ["Be", 0.8508, 0.494, 0.6705], ["Be", 0.3265, 0.8604, 0.789], ["O", 0.8055, 0.5412, 0.7605], ["O", 0.3648, 0.5496, 0.905], ["Mg", 0.8901, 0.1399, 0.8829], ["O", 0.3901, 0.829, 0.8171], ["O", 0.2998, 0.1548, 0.6574], ["Be", 0.2708, 0.3683, 0.7332], ["O", 0.9538, 0.2902, 0.7136], ["Mg", 0.9247, 0.9094, 0.8315], ["O", 0.1872, 0.0811, 0.9019], ["Mg", 0.8888, 0.8254, 0.7326], ["O", 0.6413, 0.8375, 0.8135], ["Mg", 0.3664, 0.2367, 0.6994], ["Be", 0.5846, 0.3556, 0.8932], ["O", 0.3246, 0.1905, 0.9575], ["Mg", 0.3318, 0.8715, 0.9341], ["Be", 0.971, 0.1724, 0.7946], ["O", 0.1555, 0.3386, 0.9598], ["O", 0.5029, 0.9736, 0.9614], ["O", 0.3451, 0.9969, 0.8524], ["Mg", 0.9601, 0.4253, 0.7827], ["O", 0.1583, 0.3116, 0.6578], ["Mg", 0.3175, 0.172, 0.8543], ["Be", 0.1021, 0.1392, 0.8837], ["Be", 0.5146, 0.8304, 0.9506], ["Mg", 0.3322, 0.5076, 0.6787], ["O", 0.8836, 0.8074, 0.9105], ["Mg", 0.1288, 0.1546, 0.9408], ["O", 0.184, 0.8242, 0.6554], ["Be", 0.0102, 0.407, 0.8342], ["Mg", 0.7019, 0.095, 0.7695], ["O", 0.1484, 0.6728, 0.7022], ["Mg", 0.9895, 0.3322, 0.9385], ["Mg", 0.0151, 0.8229, 0.6715], ["Be", 0.7979, 0.3099, 0.8876], ["O", 0.7879, 0.2991, 0.7581], ["Mg", 0.5592, 0.5827, 0.9107], ["O", 0.8084, 0.2293, 0.8597], ["Be", 0.8421, 0.659, 0.8961], ["O", 0.847, 0.6704, 0.9586], ["Be", 0.6791, 0.1844, 0.6709], ["O", 0.7969, 0.695, 0.8289], ["O", 0.4131, 0.383, 0.7262], ["Mg", 0.4976, 0.8218, 0.6787], ["O", 0.7435, 0.6395, 0.7157], ["O", 0.6707, 0.8353, 0.6562], ["O", 0.5198, 0.289, 0.8612], ["O", 0.4944, 0.5127, 0.6591], ["Be", 0.3462, 0.6902, 0.901], ["O", 0.2486, 0.4837, 0.7174], ["O", 0.9736, 0.6748, 0.8809], ["O", 0.9958, 0.5053, 0.9601], ["O", 0.8277, 0.1582, 0.9577], ["O", 0.1279, 0.4644, 0.8575], ["O", 0.0159, 0.0641, 0.8046], ["O", 0.9413, 0.9958, 0.8713], ["Mg", 0.9854, 0.1389, 0.7316], ["Be", 0.4756, 0.8977, 0.7462], ["O", 0.843, 0.6466, 0.658], ["Mg", 0.2483, 0.8509, 0.7231], ["Mg", 0.3255, 0.5112, 0.947], ["O", 0.48, 0.8262, 0.9157], ["O", 0.2945, 0.5365, 0.7964], ["Be", 0.1677, 0.669, 0.669], ["O", 0.8759, 0.0964, 0.7686], ["Be", 0.6052, 0.886, 0.8931], ["O", 0.5729, 0.9751, 0.8633], ["O", 0.3135, 0.7339, 0.869], ["O", 0.1916, 0.2433, 0.8583], ["O", 0.6286, 0.3309, 0.9597], ["Mg", 0.4884, 0.1407, 0.793], ["O", 0.4525, 0.3175, 0.9138], ["Be", 0.8106, 0.885, 0.8944], ["O", 0.3837, 0.6916, 0.9642], ["Mg", 0.7432, 0.6348, 0.7878], ["O", 0.6693, 0.8643, 0.9599], ["O", 0.1654, 0.7976, 0.9599], ["O", 0.9805, 0.972, 0.9586], ["O", 0.4728, 0.5255, 0.8301], ["O", 0.0832, 0.8764, 0.8389], ["Be", 0.1256, 0.0201, 0.7212], ["O", 0.5307, 0.039, 0.656], ["O", 0.6581, 0.2581, 0.9026], ["O", 0.6158, 0.3455, 0.7937], ["O", 0.5544, 0.7171, 0.7072], ["Be", 0.6837, 0.1076, 0.8433], ["O", 0.0123, 0.3086, 0.8096], ["O", 0.9216, 0.4081, 0.9064], ["O", 0.8238, 0.1649, 0.6573], ["O", 0.6538, 0.7689, 0.8833], ["O", 0.3157, 0.6664, 0.6582], ["Mg", 0.5206, 0.3798, 0.8245], ["O", 0.9939, 0.5298, 0.8203], ["Mg", 0.6301, 0.7013, 0.843], ["O", 0.4012, 0.0524, 0.9161], ["O", 0.8715, 0.4863, 0.7067], ["O", 0.6666, 0.1858, 0.7056], ["Be", 0.7679, 0.007, 0.944], ["Mg", 0.5806, 0.1515, 0.9393], ["O", 0.7611, 0.9935, 0.9096], ["Be", 0.8071, 0.2914, 0.7228], ["Be", 0.0298, 0.5594, 0.7194], ["Be", 0.2322, 0.9353, 0.8285], ["Be", 0.7211, 0.3848, 0.7698], ["Mg", 0.349, 0.0067, 0.6703], ["Be", 0.4747, 0.3405, 0.948], ["Be", 0.149, 0.153, 0.6681], ["Mg", 0.0792, 0.5753, 0.8863], ["Mg", 0.2662, 0.626, 0.8321], ["Mg", 0.6664, 0.6655, 0.6776], ["O", 0.7232, 0.3444, 0.657], ["O", 0.151, 0.15, 0.7028], ["Be", 0.446, 0.5678, 0.7996], ["Mg", 0.2177, 0.3347, 0.8181], ["Mg", 0.5535, 0.5729, 0.7339], ["O", 0.0132, 0.5169, 0.6566], ["O", 0.4578, 0.9088, 0.7112], ["O", 0.7032, 0.525, 0.9021], ["Mg", 0.2694, 0.5985, 0.7565], ["Mg", 0.9527, 0.6654, 0.8377], ["Be", 0.3956, 0.8779, 0.8532], ["Mg", 0.0648, 0.8885, 0.8844], ["O", 0.0683, 0.5105, 0.7483], ["Mg", 0.9961, 0.3337, 0.6723], ["O", 0.6291, 0.0772, 0.8114], ["Mg", 0.1876, 0.0821, 0.7861], ["Mg", 0.8334, 0.0005, 0.6726], ["O", 0.4878, 0.4863, 0.9579], ["O", 0.3186, 0.7932, 0.7592], ["O", 0.5159, 0.0576, 0.7561], ["O", 0.0577, 0.0133, 0.7518], ["Mg", 0.5041, 0.109, 0.8792], ["Be", 0.8021, 0.5496, 0.7268], ["Be", 0.558, 0.9122, 0.8171], ["O", 0.2761, 0.9654, 0.7952], ["Be", 0.6594, 0.8549, 0.7246], ["O", 0.1425, 0.3022, 0.7535], ["O", 0.0075, 0.0043, 0.6563], ["O", 0.0675, 0.8674, 0.7116], ["Be", 0.5128, 0.0758, 0.7205], ["O", 0.3596, 0.067, 0.7112], ["O", 0.3302, 0.2289, 0.8105], ["O", 0.8139, 0.827, 0.7725]]}, "definitions": "The barrier for holes is the channel's valence edge less the insulator's, and that for electrons is the insulator's conduction edge less the channel's. By our own rule, the glass's valence edge passes over one filled level for every 20 anions, which in oxides usually puts it 0.2 to 0.7 eV under the highest, and with nitrogen can put it further. Its conduction edge passes over up to as many empty levels that are spread over fewer than ten atoms.", "run_times": ["r²SCAN and HSE06 on the channel's crystal (4 atoms): 11 s on 16 vCPUs (Intel Xeon).", "melt, quench and vibrations of the glass with PET-MAD, 6 runs (140 atoms): 1,438 to 3,359 s each on 4 vCPUs (AMD EPYC, Intel Xeon).", "r²SCAN relaxation of the glass in the DFT code, 6 runs (140 atoms): 114 to 483 s each on 16 vCPUs (AMD EPYC, Intel Xeon).", "levels of the glass in the DFT code, once with HSE06 and twice with dielectric-dependent PBE0, 6 runs (140 atoms): 265 to 585 s each on 16 vCPUs (AMD EPYC, Intel Xeon).", "melt and quench of the insulator on the channel with PET-MAD, 10 runs (325 atoms): 763 to 2,789 s each on 16 vCPUs (AMD EPYC, Intel Xeon).", "r²SCAN relaxation of the stack in the DFT code, 10 runs (415 atoms): 359 to 838 s each on 16 vCPUs (AMD EPYC, Intel Xeon)."]}